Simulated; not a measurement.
{"property": "hyperfine couplings of a paramagnetic defect, as ESR and ENDOR would see them", "host": "α-quartz SiO₂", "formula": "SiO2", "defect": "Al on a site of Si next to N on a site of O", "symbol": "Al_Si–N_O", "charge": 1, "spin_S": "1/2", "method": "Every coupling is calculated by DFT, and not measured, in the plane-wave PAW program VASP 6.6.1 (a patched build), with the tensors as in Szász, Hornos, Marsman and Gali (Phys. Rev. B 88, 075202). Each is under its method's name: the screened hybrid HSE06; DD-PBE0, an unscreened hybrid with a share of 1/ε∞ = 0.417 of exact exchange (with ε∞ from r²SCAN in our DFT code); the meta-GGA r²SCAN; or the GGA PBEsol. With less exact exchange a trapped carrier tends to spread further. The cell has 144 sites, on r²SCAN's lattice from our DFT code, with the Γ point alone, a cutoff of 400 eV and the PAW files Al_GW, N, O and Si_GW. The starting structure and the spin came from an earlier search over sites, shapes and spins, in r²SCAN and HSE06 in our DFT code. HSE06 relaxed it at that spin, aiming at forces under 0.05 eV/Å. Each method was then made self-consistent at that one structure and spin, from HSE06's orbitals. The contact term includes VASP's perturbative term for the core's polarisation at N and O, which VASP finds with a GGA's potential in every method. It leaves out the frozen core's polarisation at Al and Si. The calculation is scalar-relativistic, with no spin–orbit coupling, and so has no g shift and no orbital term. It has no vibrations either. Nuclear spins, moments and abundances are from EasySpin's table, after Stone (IAEA INDC(NDS)-0658 and 0650).", "lab_check": "For nuclei other than transition-metal guests' own, the method passed its check against 73 measured couplings of 45 centres: HSE06's median error in a coupling's size was 7%, with 65 within 30%. DD-PBE0's was 7%, r²SCAN's 10% and PBEsol's 19%. HSE06's median error in 16 measured quadrupole couplings' sizes was 8%, and 58 of 71 centres had the point group of their source's model. Signs weren't checked, and many of the measured values were read from abstracts or from others' tables. Another 8 measured centres have no finished calculation.", "known_error": "In tests in HSE06 on a few centres, the largest coupling of the atom with the most spin changed by up to 7% in a cell twice as large (5 centres, in SiC, AlN, Si₃N₄ and HfO₂), by up to 3% with a higher cutoff and finer grids (9 centres), and by under 1% when relaxed further (10). In the first two of those tests, weaker couplings changed by up to 11% and 6%. All of those were at the Γ point. For five more centres in smaller cells of InGaZnO₄, In₂O₃ and ZnO, three of them at a mean-value point, the higher cutoff and finer grids changed none by over 4%. In narrower gaps the spin reaches further, and the errors are larger: for Se⁺ in Si, in PBEsol, 512 sites on a mesh changed the nearest Si's coupling by about 20%, and a weaker one by over a factor of two. Each PAW file was tested on a few small radicals or free ions, against all-electron X2C in PySCF in the same functional, with the coupling's operator by our own code. Each isotope below has VASP's error in a for the worst test with s-like spin, and for the worst with pure p or d spin, whose a comes from polarisation alone, where there was such a test. Those errors are percentages of the all-electron HSE06 value, and a positive one lies on the side away from zero. With p or d spin, much of r²SCAN's and PBEsol's difference from HSE06 in a is this error in the core's treatment, so b and the atoms' spins compare the functionals more fairly. The field gradients weren't tested in that way. Quadrupole couplings of B, Zn, Ga, Ge and In may be somewhat off. Searching 61 defects again, with three times the random moves, found a lower state at 7 of their 183 stable charges (4%).", "definitions": "Couplings are for H = S·A·I, with the state's whole spin S, and include the sign of the isotope's magnetic moment. The isotropic part a is the contact term. The axial part b is half of the dipolar principal value of largest size, so an axial tensor has a + 2b along its axis and a − b across it. At g = 2, 28.0 MHz splits a line by 1 mT. Vzz is the electric field gradient's principal value of largest size, and η is |Vxx − Vyy|/|Vzz|. In the methods other than HSE06, b and Vzz are from the principal values whose axes lie nearest to HSE06's. An atom's spin is the net spin, in electrons, of all the space that is nearer to it than to any other atom, so a vacancy's is shared among its neighbours. The parts by angular momentum are those within its PAW sphere, which misses much of a diffuse orbital and can take in some of a neighbour's. Places are in Å from the defect's middle. They and the axes are in the Cartesian frame of the primitive cell below. A small v is a vacancy.", "notes": ["The quadrupole coupling of Al may be somewhat too small, through its PAW file."], "structure_in_HSE06": {"in_words": "One Al lies between the sites, with 3 O at 1.66 to 1.95 Å and 1 N at 1.92 Å. One N lies 0.44 Å from a 2-fold site of O, with 1 O at 1.34 Å, 1 Si at 1.82 Å and 1 Al at 1.92 Å. A 4-fold site of Si is empty, 1.37 Å from the Al and 1.32 Å from the N. Those two atoms are 1.92 Å apart.", "atoms_as_element_x_y_z_spin": ["Al 0.92 -0.14 -0.41 0.00", "N -0.81 0.59 -0.01 0.67", "O -1.17 -0.20 1.01 0.26", "O 1.73 -0.11 1.04 0.00", "O 0.25 -1.54 -1.10 0.01", "Si -1.75 1.48 -1.27 0.01", "O 2.26 0.29 -1.76 0.00"]}, "spin_on_all_atoms_by_element": {"HSE06": {"Al": 0.0, "N": 0.67, "O": 0.32, "Si": 0.01}, "DD-PBE0": {"Al": 0.0, "N": 0.7, "O": 0.29, "Si": 0.01}, "r²SCAN": {"Al": 0.0, "N": 0.66, "O": 0.33, "Si": 0.01}, "PBEsol": {"Al": 0.0, "N": 0.61, "O": 0.37, "Si": 0.02}}, "isotopes": {"¹⁴N": {"I": "1", "γ/2π_MHz/T": 3.078, "Q_barn": 0.02044, "natural_abundance_percent": 99.632, "tests_on_radicals": {"with s-like spin": {"all_electron_a_in_HSE06_MHz": 127, "VASP's_error_percent": {"HSE06": 2, "r²SCAN": 13, "PBEsol": 5}}, "with pure p spin": {"all_electron_a_in_HSE06_MHz": 26.2, "VASP's_error_percent": {"HSE06": 6, "r²SCAN": 67, "PBEsol": 22}}, "VASP's_error_in_b_in_HSE06_percent": 3}}, "²⁷Al": {"I": "5/2", "γ/2π_MHz/T": 11.103, "Q_barn": 0.1466, "natural_abundance_percent": 100.0, "tests_on_radicals": {"with s-like spin": {"all_electron_a_in_HSE06_MHz": 640, "VASP's_error_percent": {"HSE06": -1, "r²SCAN": -5, "PBEsol": 0}}, "with pure p spin": {"all_electron_a_in_HSE06_MHz": -118, "VASP's_error_percent": {"HSE06": 4, "r²SCAN": 11, "PBEsol": -4}}, "VASP's_error_in_b_in_HSE06_percent": 0}}, "¹⁷O": {"I": "5/2", "γ/2π_MHz/T": -5.774, "Q_barn": -0.0256, "natural_abundance_percent": 0.038, "tests_on_radicals": {"with s-like spin": {"all_electron_a_in_HSE06_MHz": -275, "VASP's_error_percent": {"HSE06": 3, "r²SCAN": 15, "PBEsol": 6}}, "with pure p spin": {"all_electron_a_in_HSE06_MHz": -58.8, "VASP's_error_percent": {"HSE06": 5, "r²SCAN": 69, "PBEsol": 19}}, "VASP's_error_in_b_in_HSE06_percent": 2}}, "²⁹Si": {"I": "1/2", "γ/2π_MHz/T": -8.465, "natural_abundance_percent": 4.6832, "tests_on_radicals": {"with s-like spin": {"all_electron_a_in_HSE06_MHz": -416, "VASP's_error_percent": {"HSE06": 1, "r²SCAN": -5, "PBEsol": 2}}, "with pure p spin": {"all_electron_a_in_HSE06_MHz": -145, "VASP's_error_percent": {"HSE06": 3, "r²SCAN": -15, "PBEsol": 8}}, "VASP's_error_in_b_in_HSE06_percent": -1}}}, "about_the_shells": "No symmetry was imposed on the runs. The approximate point group has those of the crystal's operations that keep the nearby atoms within 0.07 Å (0.2 Å in a flexible network, if its bonds match), and the main spins and their couplings within 15%, in HSE06 or on a mesh if one was run. Spins and tensors are averaged over it, since the supercell and its k-point often have less symmetry than the defect. Where they split like nuclei by more than that, the group found is too low. A shell is the nuclei of one element that lie about as far from the defect's middle and whose principal values match within about 5% of the largest, by symmetry or by chance. Its values are their mean, and its place, neighbours and axis are those of one of them. Only the defect's own atoms, those with the most spin and the most strongly coupled are given, and none that lies nearly as close to the defect's image in the next cell. The values are for one frozen structure, whose spin can be gathered on fewer atoms than ESR finds. A real centre that hops or tunnels between like distortions shows their average, and one on another of the host's sites may differ.", "approximate_point_group": "C1", "shells": [{"nucleus": "¹⁴N", "count": 1, "role": "the defect's own and the one with the most spin in HSE06", "place_Å": "-0.81 0.59 -0.01", "neighbours": "1 O at 1.34 Å, 1 Si at 1.82 Å and 1 Al at 1.92 Å", "spin_on_each_atom": {"HSE06": 0.666, "DD-PBE0": 0.701, "r²SCAN": 0.659, "PBEsol": 0.607}, "spin_in_its_sphere_in_HSE06": {"s": 0.021, "p": 0.443}, "isotropic_a_MHz": {"HSE06": 35.4, "DD-PBE0": 44.2, "r²SCAN": 53.4, "PBEsol": 21.8}, "core's_part_of_a_in_HSE06_MHz": -35.0, "axial_b_MHz": {"HSE06": 35.4, "DD-PBE0": 37.1, "r²SCAN": 35.9, "PBEsol": 31.7}, "principal_values_in_HSE06_MHz": [106, -0.81, 0.8], "axis_of_b_in_HSE06": "0.20 0.77 0.60", "quadrupole_coupling_eQVzz/h_MHz": {"HSE06": -5.26, "DD-PBE0": -5.43, "r²SCAN": -5.34, "PBEsol": -4.88}, "η_in_HSE06": 0.96}, {"nucleus": "²⁷Al", "count": 1, "role": "the defect's own", "place_Å": "0.92 -0.14 -0.41", "from_the_nearest_atom_with_the_most_spin_Å": 1.92, "neighbours": "3 O at 1.66 to 1.95 Å and 1 N at 1.92 Å", "spin_on_each_atom": {"HSE06": -0.001, "DD-PBE0": -0.003, "r²SCAN": -0.003, "PBEsol": 0.0}, "spin_in_its_sphere_in_HSE06": {"s": -0.003, "p": -0.003, "d": 0.001}, "isotropic_a_MHz": {"HSE06": -26.6, "DD-PBE0": -29.7, "r²SCAN": -28.9, "PBEsol": -23.5}, "axial_b_MHz": {"HSE06": 1.35, "DD-PBE0": 1.33, "r²SCAN": 1.32, "PBEsol": 1.36}, "principal_values_in_HSE06_MHz": [-28.8, -27.1, -23.9], "axis_of_b_in_HSE06": "0.98 0.11 -0.14", "quadrupole_coupling_eQVzz/h_MHz": {"HSE06": -18.0, "DD-PBE0": -18.4, "r²SCAN": -17.3, "PBEsol": -17.3}, "η_in_HSE06": 0.59}, {"nucleus": "¹⁷O", "count": 1, "place_Å": "-1.17 -0.20 1.01", "from_the_nearest_atom_with_the_most_spin_Å": 1.34, "neighbours": "1 N at 1.34 Å and 1 Si at 1.73 Å", "spin_on_each_atom": {"HSE06": 0.265, "DD-PBE0": 0.247, "r²SCAN": 0.262, "PBEsol": 0.282}, "spin_in_its_sphere_in_HSE06": {"s": 0.005, "p": 0.214}, "isotropic_a_MHz": {"HSE06": -32.1, "DD-PBE0": -41.4, "r²SCAN": -46.4, "PBEsol": -14.5}, "core's_part_of_a_in_HSE06_MHz": 38.8, "axial_b_MHz": {"HSE06": -48.7, "DD-PBE0": -47.1, "r²SCAN": -47.9, "PBEsol": -48.8}, "principal_values_in_HSE06_MHz": [-130, 18.3, 14.8], "axis_of_b_in_HSE06": "0.22 0.77 0.60", "quadrupole_coupling_eQVzz/h_MHz": {"HSE06": -13.1, "DD-PBE0": -13.5, "r²SCAN": -13.2, "PBEsol": -12.4}, "η_in_HSE06": 0.44}, {"nucleus": "²⁹Si", "count": 1, "place_Å": "-1.75 1.48 -1.27", "from_the_nearest_atom_with_the_most_spin_Å": 1.82, "neighbours": "3 O at 1.59 to 1.63 Å and 1 N at 1.82 Å", "spin_on_each_atom": {"HSE06": 0.008, "DD-PBE0": 0.006, "r²SCAN": 0.005, "PBEsol": 0.01}, "spin_in_its_sphere_in_HSE06": {"s": -0.002, "p": -0.004, "d": 0.004}, "isotropic_a_MHz": {"HSE06": 20.0, "DD-PBE0": 24.1, "r²SCAN": 22.0, "PBEsol": 15.4}, "axial_b_MHz": {"HSE06": -1.14, "DD-PBE0": -1.12, "r²SCAN": -1.07, "PBEsol": -1.16}, "principal_values_in_HSE06_MHz": [21.6, 20.6, 17.7], "axis_of_b_in_HSE06": "-0.43 0.90 -0.08"}, {"nucleus": "¹⁷O", "count": 1, "place_Å": "0.25 -1.54 -1.10", "from_the_nearest_atom_with_the_most_spin_Å": 2.61, "neighbours": "1 Si at 1.59 Å and 1 Al at 1.69 Å", "spin_on_each_atom": {"HSE06": 0.012, "DD-PBE0": 0.011, "r²SCAN": 0.014, "PBEsol": 0.017}, "spin_in_its_sphere_in_HSE06": {"s": 0.001, "p": 0.009}, "isotropic_a_MHz": {"HSE06": -10.1, "DD-PBE0": -9.83, "r²SCAN": -12.1, "PBEsol": -11.2}, "core's_part_of_a_in_HSE06_MHz": 1.34, "axial_b_MHz": {"HSE06": -2.13, "DD-PBE0": -1.95, "r²SCAN": -2.53, "PBEsol": -2.67}, "principal_values_in_HSE06_MHz": [-14.4, -8.21, -7.78], "axis_of_b_in_HSE06": "-0.54 0.84 -0.05", "quadrupole_coupling_eQVzz/h_MHz": {"HSE06": -3.06, "DD-PBE0": -3.13, "r²SCAN": -2.84, "PBEsol": -2.86}, "η_in_HSE06": 0.61}, {"nucleus": "¹⁷O", "count": 1, "place_Å": "-2.64 0.39 -2.01", "from_the_nearest_atom_with_the_most_spin_Å": 2.73, "neighbours": "2 Si at 1.59 to 1.63 Å", "spin_on_each_atom": {"HSE06": 0.02, "DD-PBE0": 0.017, "r²SCAN": 0.024, "PBEsol": 0.028}, "spin_in_its_sphere_in_HSE06": {"s": 0.001, "p": 0.017}, "isotropic_a_MHz": {"HSE06": -5.36, "DD-PBE0": -5.76, "r²SCAN": -6.43, "PBEsol": -4.6}, "core's_part_of_a_in_HSE06_MHz": 2.89, "axial_b_MHz": {"HSE06": -3.86, "DD-PBE0": -3.47, "r²SCAN": -4.6, "PBEsol": -4.92}, "principal_values_in_HSE06_MHz": [-13.1, -1.53, -1.45], "axis_of_b_in_HSE06": "0.74 -0.28 0.61", "quadrupole_coupling_eQVzz/h_MHz": {"HSE06": -5.36, "DD-PBE0": -5.48, "r²SCAN": -5.08, "PBEsol": -5.02}, "η_in_HSE06": 0.14}, {"nucleus": "²⁹Si", "count": 1, "place_Å": "-2.60 -0.39 1.96", "from_the_nearest_atom_with_the_most_spin_Å": 2.84, "neighbours": "4 O at 1.58 to 1.73 Å", "spin_on_each_atom": {"HSE06": 0.004, "DD-PBE0": 0.003, "r²SCAN": 0.004, "PBEsol": 0.006}, "spin_in_its_sphere_in_HSE06": {"s": -0.001, "p": -0.002, "d": 0.002}, "isotropic_a_MHz": {"HSE06": 8.52, "DD-PBE0": 9.29, "r²SCAN": 9.05, "PBEsol": 7.93}, "axial_b_MHz": {"HSE06": -0.49, "DD-PBE0": -0.46, "r²SCAN": -0.45, "PBEsol": -0.5}, "principal_values_in_HSE06_MHz": [9.46, 8.57, 7.53]}, {"nucleus": "²⁹Si", "count": 1, "place_Å": "1.08 -2.81 -1.56", "from_the_nearest_atom_with_the_most_spin_Å": 4.19, "neighbours": "4 O at 1.59 to 1.65 Å", "spin_on_each_atom": {"HSE06": 0.001, "DD-PBE0": 0.001, "r²SCAN": 0.002, "PBEsol": 0.002}, "spin_in_its_sphere_in_HSE06": {"s": 0.001, "p": 0.001}, "isotropic_a_MHz": {"HSE06": -4.65, "DD-PBE0": -4.03, "r²SCAN": -5.73, "PBEsol": -6.29}, "axial_b_MHz": {"HSE06": -0.6, "DD-PBE0": -0.56, "r²SCAN": -0.68, "PBEsol": -0.71}, "principal_values_in_HSE06_MHz": [-5.86, -4.06, -4.04], "axis_of_b_in_HSE06": "-0.50 0.75 0.44"}], "agreement_between_methods": {"about": "Each is against HSE06. The overlap is 1 − Σ|s − s′|/Σ(|s| + |s′|) over all atoms, and is 1 where their spins are the same. The counts and the mean are over the shells above that have a principal value of 5 MHz or more in HSE06, and the mean is of the changes' sizes, in the principal value whose axis lies nearest to that of HSE06's largest.", "DD-PBE0": {"overlap_of_the_atoms'_spins": 0.97, "shells_with_the_same_sign_of_a": "8 of 8", "same_strongest_shell": true, "mean_change_in_the_largest_principal_value_percent": 9}, "r²SCAN": {"overlap_of_the_atoms'_spins": 0.99, "shells_with_the_same_sign_of_a": "8 of 8", "same_strongest_shell": true, "mean_change_in_the_largest_principal_value_percent": 14}, "PBEsol": {"overlap_of_the_atoms'_spins": 0.94, "shells_with_the_same_sign_of_a": "8 of 8", "same_strongest_shell": true, "mean_change_in_the_largest_principal_value_percent": 16}}, "host_crystal": {"space_group": "P3_221", "primitive_cell_Å": ["4.9192 0.0000 0.0000", "-2.4596 4.2602 0.0000", "0.0000 0.0000 5.4160"], "supercell_matrix": [[-2, 1, 0], [-2, -3, 0], [2, 1, 2]], "nearest_image_Å": 13}, "run_times": ["a rough start in PBEsol or PBEsol+U, an HSE06 relaxation, and the couplings in HSE06 and then in the three other methods, in VASP (144 atoms): 4,483 s on 16 vCPUs (AMD EPYC)."]}